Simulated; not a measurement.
{"formula": "CuS", "space_group": "P6_3/mmc", "property": "band gap", "method": {"name": "HSE06, without phonons or spin–orbit coupling", "program": "dft", "known_error": "In our tests HSE06 closed several narrow gaps, of up to 0.3 eV, and an optical one of 0.75 eV. A zero can also be false where the real crystal has a lower symmetry."}, "notes": ["The calculation keeps the crystal's symmetry, so it could miss a gap that needs orbitals or charges to order, or atoms to pair.", "The remaining notes are on the crystal's structure and ground state.", "A real form can lie above another if it is made at high pressure or temperature. DFT can also misrank two forms, as r²SCAN puts rutile above anatase, and hcp Co above bcc."], "caution": "The crystal's structure or ground state is in some doubt; see the notes after the results.", "values": {"band_gap_eV": 0.0}, "structure": {"cell": {"a": 3.771, "c": 16.34}, "sites": [["Cu", "2c", "1/3", "2/3", 0.25], ["Cu", "4f", "1/3", "2/3", 0.6071], ["S", "2d", "1/3", "2/3", 0.75], ["S", "4e", 0, 0, 0.0643]], "relaxed_in": "r²SCAN", "starting_structure": "a measured one from the Crystallography Open Database"}, "ground_state": {"method": "r²SCAN", "program": "dft", "energy_above_hull_meV_per_atom": 8, "band_gap_eV": 0.0, "magnetic_order": "none"}, "notes_on_the_results": {"notes": ["The remaining notes are on the crystal's structure and ground state.", "The crystal lies 8 meV per atom above another structure of this formula, one from our own calculations in space group R-3m."]}, "run_times": {"this_property": ["HSE06 single point with band energies (12 atoms, 98 k-points, bands at 6 k-points): 1.7 min on 16 vCPUs (AMD EPYC).", "HSE06 single point (12 atoms, 98 k-points): 32 s on 16 vCPUs (AMD EPYC).", "Together these used 36 vCPU-minutes."]}}